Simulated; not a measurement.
{"formula": "Ga4AlSb5", "space_group": "R3m", "property": "refractive index and optical absorption", "method": {"name": "r²SCAN+rVV10 by independent particles, moved to HSE06's gap, without excitons, local fields, phonons or spin–orbit coupling", "program": "dft", "known_error": "In our tests on 54 crystals with direct gaps over 1.2 eV, it missed the refractive index measured below the gap by 3% on average, while Abbe numbers were about a quarter too high, and absorption near the edge was often only half the measured."}, "notes": ["The remaining notes are on the crystal's structure and ground state.", "Without spin–orbit coupling, a narrow gap in r²SCAN+rVV10 of a compound of Sb, Te, Hg or Tl can be too wide as well as too narrow.", "With spin–orbit coupling a gap in r²SCAN+rVV10 is usually too narrow, so it needn't be nearer the real one than the gap without."], "caution": "Some of these results are doubtful; see the notes after them.", "values": {"refractive_index_at_long_wavelengths": 3.58, "electronic_permittivity": 12.8, "refractive_index_at_589_nm": 4.6, "refractive_index_at_589_nm_by_polarisation": {"across c": 4.58, "along c": 4.63}, "birefringence_at_long_wavelengths": 0.019, "birefringence_at_589_nm": 0.043, "abbe_number": null, "onset_of_direct_absorption_at_1_per_μm_eV": 1.05, "onset_above_band_gap_eV": 0.08, "onset_of_direct_absorption_at_10_per_μm_eV": 2.09, "direct_absorption_at_589_nm_per_μm": 11, "efficiency_of_an_ideal_solar_cell_0.5_μm_thick_by_direct_absorption_percent": 27.9}, "structure": {"cell": {"a": 4.324, "c": 52.97}, "sites": [["Ga", "3a", 0, 0, 0], ["Ga", "3a", 0, 0, 0.2004], ["Ga", "3a", 0, 0, 0.3998], ["Ga", "3a", 0, 0, 0.6002], ["Al", "3a", 0, 0, 0.8], ["Sb", "3a", 0, 0, 0.0499], ["Sb", "3a", 0, 0, 0.2503], ["Sb", "3a", 0, 0, 0.4498], ["Sb", "3a", 0, 0, 0.6501], ["Sb", "3a", 0, 0, 0.8504]], "relaxed_in": "r²SCAN+rVV10", "starting_structure": "a guess, made by putting other elements into another crystal's structure, and relaxing or resizing it with learned potentials"}, "ground_state": {"method": "r²SCAN+rVV10", "program": "dft", "energy_above_hull_meV_per_atom": 1, "magnetic_order": "none"}, "notes_on_the_results": {"notes": ["Every transition is moved up by 0.35 eV, which makes the least direct gap 0.97 eV, as in HSE06. That is also its band gap.", "The transition across r²SCAN+rVV10's least direct gap, at Γ, is allowed: its Kane energy 2|p|²/m is 14 eV, as a mean over polarisations (15 across c and 13 along c). That is summed over the 3 transitions within about 0.03 eV of the lowest.", "The polarisations' onsets lie close together: their spread, from where one reaches 1 per μm to where all do, is 0.05 eV.", "Up to 8 eV, the mean ε₂, smoothed, has peaks of 15 at 2.5 eV and 32 at 4.3 eV.", "Light of 589 nm lies above the direct gap, so the index there is the real part of a complex one, which we haven't tested and which can change fast with the wavelength. The mean index doesn't rise from 656 nm to 486, where it is 4.29 and 4.18, so it has no Abbe number.", "Sunlight (AM1.5G) offers 50.1 mA/cm² above the band gap of 0.97 eV, of which a film 500 nm thick on a mirror, with no reflection at its front, absorbs 44.8. With only the radiative loss of a perfect absorber with that gap, a film's efficiency would be 27.9%.", "Spin–orbit coupling, which is left out, narrows the least direct gap by 0.23 eV, and may move the onsets by as much.", "The onsets share the error of HSE06's gap. In our tests on 27 semiconductors to which it gave under 1 eV, HSE06 missed the measured gap by 0.2 eV on average."]}, "run_times": {"this_property": ["HSE06 single point with band energies (10 atoms, 64 k-points, bands at 2 k-points): 2.1 min on 16 vCPUs (AMD EPYC).", "r²SCAN+rVV10 single point with independent-particle optics, 2 runs (10 atoms, 128 k-points): 25 s (1 k-point for the optics, 17 empty bands) and 6.9 min (51 empty bands) on 4 vCPUs (AMD EPYC).", "Together these used 62 vCPU-minutes."]}}